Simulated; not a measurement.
{"formula": "TiCrRuAl", "space_group": "F-43m", "property": "Mössbauer parameters", "of": {"nucleus": "99Ru"}, "method": {"name": "r²SCAN", "program": "dft", "known_error": "In our tests its isomer shifts missed 11 measured ones by 0.06 mm/s on average, of a range of 1.9."}, "notes": ["The parameters are for atoms at rest. Velocities are for the γ ray of 89.4 keV.", "The hyperfine field rests on the calculated magnetic order, leaves out its orbital and dipolar parts, which can be as large, and isn't given as a value. In our tests on two oxides, with parallel spins, it was 0.9 and 2.9 times the measured one.", "The isomer shift is against Ru metal, from the density at the nucleus by a straight line that is fitted to the measured shifts of 11 sites. Four of those are complex ions, which we calculated in salts of our own choice.", "The remaining notes are on the crystal's structure and ground state.", "r²SCAN can choose the wrong magnetic order, or give one to a crystal that really has none."], "caution": "The crystal's structure or ground state is in some doubt; see the notes after the results.", "structure": {"cell": {"a": 6.101}, "sites": [["Ti", "4a", 0, 0, 0], ["Cr", "4c", 0.25, 0.25, 0.25], ["Ru", "4d", 0.75, 0.75, 0.75], ["Al", "4b", 0.5, 0.5, 0.5]], "relaxed_in": "r²SCAN", "starting_structure": "a calculated one from the Open Quantum Materials Database"}, "values": {"sites": {"Ru": {"isomer_shift_mm_per_s": -0.18, "quadrupole_coupling_mm_per_s": 0, "contact_hyperfine_field_T": null}}}, "ground_state": {"method": "r²SCAN", "program": "dft", "energy_above_hull_meV_per_atom": 0, "magnetic_order": "ferromagnetic"}, "notes_on_the_results": {"notes": ["At Ru the calculation gives a contact hyperfine field of −38.4 T, counted as positive along the crystal's net spin moment.", "By Löwdin's projections, Ru's d orbitals hold 7.49 electrons. These counts move charge from anions to cations, so they compare only between sites with like neighbours, and to about 0.03 electron.", "The remaining notes are on the crystal's structure and ground state.", "Calculated moments can open a gap as narrow as this crystal's in one that is really a metal, as r²SCAN's do in TaSe₂, though a real gap may also be wider."]}, "run_times": {"this_property": ["r²SCAN single point with electric field gradients (4 atoms, 9×9×9 k-mesh, spin-polarised): 12 s on 4 vCPUs (AMD EPYC).", "r²SCAN single point (4 atoms, 9×9×9 k-mesh, spin-polarised): 13 s on 4 vCPUs (AMD EPYC).", "Together these used 1.7 vCPU-minutes."]}}